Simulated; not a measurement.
{"formula": "Sc2AgIn", "space_group": "Fm-3m", "property": "orbital make-up of the electronic states", "method": {"name": "r²SCAN, with Löwdin's projections of the states", "program": "our DFT code", "known_error": "In our tests on 61 crystals, our DFT code and VASP agreed within 0.05 eV on a centre and 1 point on a share nine times in ten, but another choice of orbitals often changes a share by 10 to 60% of itself, and typically moves a centre by 0.1 eV, or by 0.3 for an early metal's d and 0.7 for a metal's p."}, "notes": ["Our DFT code projects the states on free atoms' orbitals, made orthogonal by Löwdin's method, and our own script averages over energy, so counts and shares are approximate.", "A shell's centre is the mean energy of the middle 80% of its filled states, over all its element's atoms, and its marks are the means around their 10% and 90% points. Its count includes its share of the bonds, so a formally empty shell has one too.", "Energies are from the Fermi level, and states are counted down to −12 eV, or −17 for Sc 3d, In 5s and In 5p. A shell may have gaps between its marks, so its centre is a mean and needn't be a level. Weight in a distant band can pull a mark far out, and the centre too.", "Densities of states are of both spins, and are converged to about 5%, except beside narrow peaks and in dips. Those at the Fermi level are averaged over about 0.1 eV, so beside a steep edge they take in its tail.", "The rest of the states lies in shells that aren't named, such as most elements' outer s, or in no orbital, as between the atoms. Most metals' empty p shells aren't projected on, so their neighbours' counts and shares take in part of that weight.", "The d shell of Sc is wide enough to take in part of the neighbours' states, so its weight in the filled states and at the Fermi level can be too high.", "These states are calculated without spin–orbit coupling, which would split In 5p."], "structure": {"cell": {"a": 6.983}, "sites": [["Sc", "8c", 0.25, 0.25, 0.25], ["Ag", "4a", 0, 0, 0], ["In", "4b", 0.5, 0.5, 0.5]], "relaxed_in": "r²SCAN", "starting_structure": "a calculated one from the Materials Project"}, "values": {"filled_shells": {"Sc 3d": {"electrons_per_atom": 1.8, "centre_eV": -1.73, "lower_mark_eV": -5.1, "upper_mark_eV": -0.3}, "Ag 4d": {"electrons_per_atom": 9.7, "centre_eV": -5.21, "lower_mark_eV": -5.4, "upper_mark_eV": -4.6}, "In 5s": {"electrons_per_atom": 1.3, "centre_eV": -6.06, "lower_mark_eV": -7.3, "upper_mark_eV": -3.2}, "In 5p": {"electrons_per_atom": 3.0, "centre_eV": -2.17, "lower_mark_eV": -4.8, "upper_mark_eV": -0.7}}, "states_at_the_fermi_level_per_eV_per_atom": 0.61, "mean_states_per_eV_per_atom_in_ranges_from_the_fermi_level": {"−1.5 to 0 eV": 0.6, "−0.3 to 0 eV": 0.45, "0 to 0.3 eV": 1.29, "0 to 1.5 eV": 1.15}, "shares_at_the_fermi_level_percent": {"Sc 3d": 82, "In 5p": 4, "Ag 4d": 3, "the rest": 11}, "states_at_the_fermi_level_per_eV_per_atom_of_its_element": {"Sc 3d": 1.0, "Ag 4d": 0.064, "In 5s": 0.006, "In 5p": 0.088}}, "ground_state": {"method": "r²SCAN", "program": "our DFT code", "energy_above_hull_meV_per_atom": 1, "magnetic_order": "none"}, "notes_on_the_results": {"notes": ["Within 1.5 eV of the Fermi level the density of states, per eV and atom and averaged over about 0.1 eV, is highest (1.80) at +1.45 eV. Within 1.5 eV of the Fermi level it is lowest (0.34) at +0.50 eV."]}, "run_times": {"this_property": ["Our DFT code, r²SCAN single point with density of states (4 atoms, 9×9×9 k-mesh, 16×16×16 k-mesh for the density of states): 13 s on 4 vCPUs (AMD EPYC)."]}}